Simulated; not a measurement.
{"formula": "Cu3FeCmTi3O12", "space_group": "R-3", "property": "orbital make-up of the electronic states", "method": {"name": "r²SCAN+U (U = 3 eV on Cu, 2.5 eV on Fe and 1.4 eV on Ti), with Löwdin's projections of the states", "program": "our DFT code", "known_error": "In our tests on eleven compounds of Cr to Ni, VASP's U, which acts on other orbitals than our DFT code's, gave the d states 1 to 9 points more of the valence edge, in one made the lowest empty state another band's, and moved the d states' centre up by up to 0.4 eV and the anion's p down by up to 0.6 in the five where those were compared, while another choice of orbitals often changes a share by 10 to 60% of itself."}, "notes": ["Our DFT code projects the states on free atoms' orbitals, made orthogonal by Löwdin's method, and our own script averages over energy, so counts and shares are approximate.", "A shell's centre is the mean energy of the middle 80% of its filled states, over all its element's atoms, and its marks are the means around their 10% and 90% points. Its count includes its share of the bonds, so a formally empty shell has one too.", "What a shell has below the lowest energy that is counted, as in the 2s bands of N, O and F, is left out, so its count can be short.", "Energies are from the valence-band top, and states are counted down to −12 eV. A shell may have gaps between its marks, so its centre is a mean and needn't be a level. Weight in a distant band can pull a mark far out, and the centre too.", "The U lowers the filled states of the shell that it acts on and raises the empty ones, so these figures depend on its size.", "In reality the 5f states of Cm are much changed by spin–orbit coupling and by correlation, which are left out, so their figures are only a rough guide.", "The shares of the highest filled and the lowest empty state are means over any states that are degenerate with them. Those within 0.3 eV can differ, since a flatter band nearby can outweigh that state.", "The rest of the states lies in shells that aren't named, such as most elements' outer s, or in no orbital, as between the atoms. Most metals' empty p shells aren't projected on, so their neighbours' counts and shares take in part of that weight.", "The d shell of Cm is wide enough to take in part of the neighbours' states, so its weight in the filled states can be too high.", "The remaining notes are on the crystal's structure and ground state.", "Nearly all the compounds of Cm from which the hull is built are copies of like elements' compounds, so a missing competing phase is likelier than usual.", "In our tests on ten oxides and oxychlorides of divalent Cu, the gap in r²SCAN with a U missed measured ones by 0.4 eV on average, and was from 1.0 too narrow to 0.4 too wide.", "With spin–orbit coupling a gap in r²SCAN+U is usually too narrow, so it needn't be nearer the real one than the gap without.", "r²SCAN+U can choose the wrong magnetic order, or give one to a crystal that really has none.", "Where Cu is beyond divalent, the gap and the moments can be false: r²SCAN with a U gave both to LaCuO₃, whose films are paramagnetic metals (Wang et al., arXiv:2504.07369, 2025)."], "caution": "The crystal's structure or ground state is in some doubt; see the notes after the results.", "structure": {"cell": {"a": 10.531, "c": 6.433}, "sites": [["Cu", "9d", 0.5, 0, 0.5], ["Fe", "3a", 0, 0, 0], ["Cm", "3b", 0, 0, 0.5], ["Ti", "9e", 0.5, 0, 0], ["O", "18f", 0.0179, 0.1626, 0.1856], ["O", "18f", 0.0413, 0.2592, 0.5832]], "relaxed_in": "r²SCAN+U (U = 3 eV on Cu, 2.5 eV on Fe and 1.4 eV on Ti)", "starting_structure": "a guess, made by putting other elements into another crystal's structure, with its cell estimated from like compounds, by learned potentials and a fit to DFT's volumes"}, "values": {"filled_shells": {"Cu 3d": {"electrons_per_atom": 9.2, "centre_eV": -3.5, "lower_mark_eV": -5.5, "upper_mark_eV": -1.7}, "Fe 3d": {"electrons_per_atom": 5.6, "centre_eV": -5.8, "lower_mark_eV": -6.9, "upper_mark_eV": -1.8}, "Cm 6d": {"electrons_per_atom": 1.1, "centre_eV": -3.42, "lower_mark_eV": -5.7, "upper_mark_eV": -1.4}, "Cm 5f": {"electrons_per_atom": 7.1, "centre_eV": -0.98, "lower_mark_eV": -2.2, "upper_mark_eV": -0.2}, "Ti 3d": {"electrons_per_atom": 1.9, "centre_eV": -3.78, "lower_mark_eV": -5.5, "upper_mark_eV": -1.4}, "O 2p": {"electrons_per_atom": 5.0, "centre_eV": -3.02, "lower_mark_eV": -5.4, "upper_mark_eV": -0.9}}, "shares_within_0.3_eV_of_the_valence_band_top_percent": {"O 2p": 53, "Cm 5f": 34, "Cu 3d": 6, "Fe 3d": 3, "Ti 3d": 2, "the rest": 2}, "shares_within_0.3_eV_of_the_conduction_band_bottom_percent": {"Cu 3d": 53, "Ti 3d": 30, "O 2p": 13, "Cm 6d": 1, "the rest": 3}, "shares_of_the_highest_filled_state_percent": {"O 2p": 80, "Cu 3d": 17, "Cm 6d": 1, "the rest": 2}, "shares_of_the_lowest_empty_state_percent": {"Cu 3d": 59, "Ti 3d": 31, "O 2p": 7, "the rest": 3}, "other_spins_edge_below_the_valence_band_top_eV": 0.01, "other_spins_edge_above_the_conduction_band_bottom_eV": 0.47, "top_and_bottom_have_opposite_spins": true}, "ground_state": {"method": "r²SCAN+U", "program": "our DFT code", "energy_above_hull_meV_per_atom": 9, "magnetic_order": "ferrimagnetic"}, "notes_on_the_results": {"notes": ["The remaining notes are on the crystal's structure and ground state.", "One compound that might be among its lowest competing phases, FeCm₅Ti₄O₁₇ (structure by analogy, space group P2_1/c, with 108 atoms in its primitive cell), went uncalculated, so the energy above the hull may be too low.", "The electrons with a U may settle in several states, and this is the lowest that a search found in this cell."]}, "run_times": {"this_property": ["Our DFT code, r²SCAN+U single point with density of states (20 atoms, 5×5×5 k-mesh, 11×11×11 k-mesh for the density of states, spin-polarised): 79 s on 16 vCPUs (AMD EPYC)."]}}